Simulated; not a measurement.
{"material": "amorphous As₁₈Ge₁₅Se₆₇", "nominal_atomic_percent": {"As": 18.0, "Ge": 15.0, "Se": 67.0}, "how_its_cells_were_made": "A learned potential (a NEP) cooled 6 melts of about 100 atoms (starting temperature 1200 K) at 0.7 K/ps, under 0.3 GPa, and another, PET-MAD, annealed them. VASP, in r²SCAN+rVV10 without spin, then relaxed each glass's atoms and volume at 0 K. The melts were cooled under a load, which was chosen to bring six trial glasses near their measured densities. So fast a quench leaves more disorder than a real glass has, and the composition may really crystallise or unmix.", "cell": "Number 4 of 6. One cell's values scatter about the glass's.", "atoms_in_the_cell": {"As": 18, "Ge": 15, "Se": 67}, "structure": {"method": "A learned potential's quench, last relaxed in r²SCAN+rVV10 by our DFT code.", "cubic_cell_side_angstrom": 14.382, "positions_angstrom": {"As": [[1.72, 12.59, 11.73], [7.95, 2.1, 12.97], [5.57, 4.15, 11.53], [2.89, 2.71, 2.49], [12.9, 5.43, 0.56], [9.82, 6.36, 1.29], [0.41, 8.01, 4.48], [8.33, 13.43, 7.24], [7.62, 1.68, 9.42], [9.95, 7.78, 10.37], [13.45, 0.69, 11.23], [5.43, 10.99, 12.53], [3.05, 5.96, 1.54], [5.78, 6.64, 4.13], [13.66, 9.2, 7.67], [3.09, 13.3, 7.87], [7.72, 6.14, 5.54], [1.48, 0.33, 0.09]], "Ge": [[10.7, 11.35, 1.92], [6.29, 8.59, 10.01], [12.94, 10.77, 4.53], [1.05, 7.42, 13.53], [3.05, 9.28, 1.74], [12.26, 5.83, 8.72], [3.45, 7.5, 10.76], [12.92, 4.04, 6.27], [2.58, 0.7, 5.27], [7.95, 12.19, 4.32], [7.45, 12.19, 0.76], [13.7, 2.25, 3.83], [8.66, 3.98, 3.07], [10.63, 1.05, 9.87], [9.56, 9.73, 13.37]], "Se": [[13.23, 7.82, 9.61], [1.98, 1.06, 7.55], [7.78, 4.47, 12.41], [11.67, 2.25, 11.65], [12.5, 14.14, 9.24], [6.39, 0.42, 7.77], [4.12, 2.31, 4.5], [8.97, 7.58, 12.57], [8.86, 14.24, 5.01], [0.88, 10.36, 9.14], [13.27, 6.69, 12.92], [10.1, 11.21, 11.54], [3.84, 11.89, 10.88], [3.63, 13.0, 5.51], [14.17, 3.3, 0.35], [0.89, 10.41, 4.89], [3.71, 9.49, 4.05], [4.33, 3.23, 8.46], [3.46, 11.5, 0.87], [6.22, 13.13, 13.36], [12.44, 11.34, 11.7], [2.13, 5.55, 10.28], [12.3, 8.55, 4.27], [6.2, 4.47, 9.2], [5.56, 6.44, 6.5], [9.63, 13.11, 0.74], [9.68, 2.21, 8.08], [4.53, 7.7, 0.78], [0.28, 4.29, 4.62], [1.41, 12.04, 14.22], [7.03, 1.73, 0.84], [11.47, 5.9, 6.49], [5.81, 1.71, 11.9], [10.77, 4.69, 14.18], [4.63, 4.13, 1.56], [7.59, 3.74, 5.14], [4.22, 8.63, 8.83], [11.86, 11.98, 6.27], [9.37, 10.4, 3.64], [2.79, 4.97, 8.12], [11.98, 2.0, 5.46], [8.04, 7.6, 8.82], [10.57, 5.35, 3.37], [11.45, 10.36, 7.93], [12.94, 13.26, 12.94], [7.0, 10.77, 10.68], [12.65, 2.1, 1.69], [3.57, 0.91, 0.99], [10.5, 5.44, 10.24], [0.82, 12.54, 8.24], [7.6, 5.43, 1.5], [5.56, 7.33, 11.9], [0.81, 8.59, 1.23], [12.69, 12.33, 2.73], [6.2, 12.57, 2.73], [0.79, 0.35, 3.74], [0.83, 7.07, 6.56], [2.24, 5.37, 13.72], [7.12, 11.47, 6.41], [9.02, 1.84, 2.05], [11.39, 9.59, 0.49], [13.56, 3.85, 8.54], [6.01, 9.04, 3.81], [2.01, 8.95, 12.03], [8.75, 14.23, 10.65], [2.49, 0.42, 12.32], [7.54, 9.87, 0.27]]}}, "density": {"method": "The volume that VASP's r²SCAN+rVV10 gave after the learned potential's quench.", "known_error": "It was about 4% under the measured density in 32 chalcogenide glasses and films.", "g_per_cm3": 4.31}, "thermal_conductivity": {"method": "Calculated by the harmonic theory of Allen and Feldman, in r²SCAN+rVV10 without spin, by our plane-wave PAW DFT code. That relaxed the cell's atoms again at its volume, to 0.003 eV/Å, and found its force constants by perturbation theory, at 300 eV and Γ. They were interpolated to 4×4×4 wavevectors, with the long-ranged forces of the Born charges. A mode's diffusivity sums its couplings to the others by the heat flux, and we gave that sum's delta function a Gaussian's standard deviation of 0.38 meV, which is four spacings of the lower half of the modes. The modes have Bose–Einstein statistics, and the structure is frozen at every temperature. Anharmonicity, the long free paths of sound waves, any electrons' heat and a film's interfaces are left out.", "known_error": "It usually reads low, and it failed its check on changes. For about 35 chalcogenide glasses and films at room temperature, it gave a median of about 0.75 of the measured value, and 0.6 to 1.15 for eight in ten. Most bulk selenides read about 0.7, as did Ge₂Sb₂Te₅, the best-measured film, while one laboratory's films and two Te-rich glasses mostly read high. It followed the changes among bulk Ge–Ga–Se glasses, but among like tellurides it did worse than assuming none. Other temperatures are unchecked, and many such glasses soften or crystallise below 600 K.", "at_300_k_w_per_m_k": 0.144, "along_x_y_and_z_at_300_k_w_per_m_k": [0.14, 0.132, 0.159], "by_temperature_w_per_m_k": {"100 K": 0.128, "150 K": 0.137, "200 K": 0.14, "250 K": 0.142, "300 K": 0.144, "400 K": 0.145, "500 K": 0.145, "600 K": 0.146}}, "dielectric_response": {"method": "Perturbation theory in r²SCAN+rVV10 by our DFT code, on one shifted k-point, with the ions' part from the harmonic modes at Γ. One soft mode can dominate that part in a cell.", "known_error": "These weren't checked against measurements, and defect levels in a quenched cell's gap can inflate them. In 99 chalcogenide cells the electronic constant was a median 6% above that of a method in VASP, and the static one 9%. In this cell, the program warned that the k-points may be too few for this response.", "electronic_dielectric_constant": 7.2, "static_dielectric_constant": 10.4, "mean_born_charges_e": {"As": 1.79, "Ge": 2.41, "Se": -1.02}}, "run_times": ["r²SCAN+rVV10 relaxation, perturbation theory with a field and Allen–Feldman sums in our DFT code (100 atoms): 1,117 s on 16 vCPUs (AMD EPYC)."]}